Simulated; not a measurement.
{"formula": "Cd5TeSe4", "space_group": "P3m1", "property": "surface energy and band edges", "of": {"face": "(0 1 -1 1)", "terminations": ["Cd, with Se at 0.28 Å, Cd at 0.73 Å, Cd at 0.89 Å and Se at 1.01 Å beneath it as cut", "Se, with Cd at 0.28 Å and Se at 0.78 Å beneath it as cut"]}, "method": {"name": "r²SCAN+rVV10 on a slab", "program": "dft"}, "notes": ["The cut isn't flat, but goes round some atoms.", "The cut breaks 5.7 Cd–Se (2.66 Å) and 1.3 Cd–Te (2.77 Å) bonds per nm², for the two new faces together.", "The slab's two sides differ, so its energy and stress are their means, and any pair of numbers is in the order of the terminations.", "The slab is bare and stoichiometric. A learned potential (PET-OMat) chose its cut.", "The values leave out spin–orbit coupling.", "The remaining notes are on the crystal's structure and ground state.", "The ground state's band edges weren't searched for again with spin–orbit coupling, so its gap with that may be too wide. The ground state's two gaps alone don't show whether spin–orbit coupling has inverted the bands.", "With spin–orbit coupling a gap in r²SCAN+rVV10 is usually too narrow, unless the bands are inverted, so it needn't be nearer the real one than the gap without."], "caution": "Some of these results are doubtful; see the notes after them.", "values": {"mean_surface_energy_J_per_m2": null, "ionisation_energy_eV": null, "electron_affinity_eV": null}, "structure": {"cell": {"a": 4.374, "c": 35.711}, "sites": [["Cd", "1a", 0, 0, 0], ["Cd", "1a", 0, 0, 0.1949], ["Cd", "1a", 0, 0, 0.3898], ["Cd", "1a", 0, 0, 0.5847], ["Cd", "1a", 0, 0, 0.7922], ["Cd", "1b", "1/3", "2/3", 0.0975], ["Cd", "1b", "1/3", "2/3", 0.2923], ["Cd", "1b", "1/3", "2/3", 0.4872], ["Cd", "1b", "1/3", "2/3", 0.6817], ["Cd", "1b", "1/3", "2/3", 0.8895], ["Te", "1a", 0, 0, 0.7133], ["Te", "1a", 0, 0, 0.921], ["Se", "1a", 0, 0, 0.1207], ["Se", "1a", 0, 0, 0.3155], ["Se", "1a", 0, 0, 0.5104], ["Se", "1b", "1/3", "2/3", 0.0233], ["Se", "1b", "1/3", "2/3", 0.2181], ["Se", "1b", "1/3", "2/3", 0.413], ["Se", "1b", "1/3", "2/3", 0.6078], ["Se", "1b", "1/3", "2/3", 0.8156]], "relaxed_in": "r²SCAN+rVV10", "starting_structure": "a calculated one from the Alexandria database", "slab": {"atoms": 200, "thickness_A": 18.8, "surface_cell": {"a": 8.75, "b": 35.98, "gamma": 93.5}}}, "ground_state": {"method": "r²SCAN+rVV10", "program": "dft", "energy_above_hull_meV_per_atom": 12, "magnetic_order": "none"}, "notes_on_the_results": {"notes": ["As cut, the slab seems to have an electric field inside, from a polar cut or from charge that passes between its sides, and it wasn't relaxed. Another termination of this face needn't have one. Such a field tilts a slab's levels, and makes its energy depend on its thickness. So its figures are unreliable, and none is given as a value.", "The remaining notes are on the crystal's structure and ground state.", "In r²SCAN+rVV10, a gap as narrow as this crystal's is often half the real one, or less."], "on_the_method": {"known_error": "None applies, since it gives no value."}}, "run_times": {"this_property": ["The learned potential PET-OMat, first guess at the structure, which DFT may not use (20 atoms): 7 s on 4 vCPUs (Intel Xeon).", "The learned potential PET-OMat, screening and relaxations of candidate slabs, 4 runs (at most 128 atoms): from 46 s (1 face) to 9.7 min (15 faces) on 16 vCPUs, summing to 18 min.", "r²SCAN+rVV10 relaxation in a fixed cell (100 atoms, 3 k-points, cell with vacuum, 4 steps): 8 s on one H100 GPU.", "r²SCAN+rVV10 single point (100 atoms, 4 k-points, cell with vacuum): 8 s on one H100 GPU.", "r²SCAN+rVV10 single point, 2 runs (20 atoms): 69 s (64 k-points) and 2.1 min (63 k-points) on 4 vCPUs.", "r²SCAN+rVV10 single point (20 atoms, 468 k-points): 2.4 min on 16 vCPUs (AMD EPYC).", "r²SCAN+rVV10 relaxation in a fixed cell, 3 runs (cell with vacuum): from 5.0 min (100 atoms, 6 k-points, 6 steps) to 9.7 min (160 atoms, 3 k-points, 5 steps) on 16 vCPUs (Intel Xeon), summing to 20 min.", "r²SCAN+rVV10 single point, 16 runs: from 55 s (20 atoms, 63 k-points) to 11 min (100 atoms, 26 k-points, cell with vacuum) on 16 vCPUs, summing to 66 min.", "r²SCAN+rVV10 single point, 4 runs (200 atoms, cell with vacuum): from 5.3 min (4 k-points) to 18 min (14 k-points) on 32 vCPUs (Intel Xeon), summing to 45 min.", "r²SCAN+rVV10 single point with band energies, 2 runs (cell with vacuum): 12 min (100 atoms, 7 k-points, bands at 15 k-points) and 22 min (160 atoms, 4 k-points, bands at 11 k-points) on 16 vCPUs (Intel Xeon).", "r²SCAN+rVV10 single point with band energies, 2 runs (20 atoms, bands at 1 k-point): 37 s (36 k-points) and 45 s (49 k-points) on 4 vCPUs (Intel Xeon).", "HSE06 single point (20 atoms, 36 k-points): 2.1 min on 16 vCPUs (AMD EPYC).", "HSE06 single point (60 atoms, 4 k-points, cell with vacuum): 14 min on 16 vCPUs (Intel Xeon).", "Together these used 66 vCPU-hours and 16 s of an H100.", "These runs were for 6 cuts of its faces together."]}}